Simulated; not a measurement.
{"formula": "Y3TaO7", "space_group": "P-1", "property": "Seebeck coefficient against doping and temperature", "of": {"carriers": "holes"}, "method": {"name": "Boltzmann equation at a constant relaxation time, on HSE06's bands with spin–orbit coupling, as our own script fitted them to its levels and r²SCAN's", "program": "The DFT code and BoltzTraP2 26.3.1", "known_error": "In our only tests with gaps over 1 eV in r²SCAN, on three oxides and TiCoSb, whose gaps reach 2.2 eV, it fell short of all 14 measured coefficients, typically by a third."}, "notes": ["BoltzTraP2 interpolated the bands from 290 k-points that symmetry leaves distinct, and misses further points near the edges by about 1 meV.", "Each mass is that of one parabolic band with as many holes and the same conductivity or Seebeck coefficient.", "The values without an axis are for grains of all orientations side by side. In so low a symmetry the axes are the conductivity's principal ones, which are found anew at each doping and temperature.", "While one sign of carrier conducts, the coefficient depends on how the relaxation time changes with energy, and not on its length. The second set of values has scattering in proportion to the density of states, which in doped crystals missed measurements by more, nearly always falling short, and sometimes had the wrong sign.", "Doping only moves the Fermi level in the static crystal's bands, which is crude at 10²¹ per cm³. Phonon drag and polarons are left out, and whether the crystal can be so doped or so heated isn't calculated.", "The remaining notes are on the crystal's structure and ground state.", "In a wide-gap oxide of Ti, V, Nb, Ta, Mo or W, the gap in r²SCAN is typically 0 to 15% below the measured edge of absorption, by our tests."], "caution": "Some of these results are doubtful; see the notes after them.", "values": {"net_doping_per_cm3": [1e+18, 1e+19, 1e+20, 1e+21], "seebeck_coefficient_microvolt_per_K": {"300 K": [681, 483, 289, 118], "600 K": [778, 579, 382, 191], "900 K": [824, 626, 428, 232]}, "seebeck_coefficient_with_scattering_by_density_of_states_microvolt_per_K": {"300 K": [591, 394, 200, 38], "600 K": [710, 512, 315, 133], "900 K": [777, 579, 381, 192]}, "seebeck_coefficient_by_axis_microvolt_per_K": {"best conducting": {"300 K": [672, 474, 280, 107], "600 K": [765, 567, 369, 178], "900 K": [810, 611, 413, 218]}, "second": {"300 K": [680, 482, 290, 133], "600 K": [803, 605, 408, 222], "900 K": [856, 658, 460, 264]}, "third": {"300 K": [737, 538, 341, 144], "600 K": [792, 594, 395, 194], "900 K": [825, 627, 429, 233]}}, "conductivity_over_relaxation_time_1e18_per_ohm_m_s": {"300 K": [0.0085, 0.084, 0.8, 5.7], "600 K": [0.0043, 0.043, 0.42, 3.6], "900 K": [0.003, 0.03, 0.3, 2.7]}, "conductivity_over_relaxation_time_by_axis_1e18_per_ohm_m_s": {"best conducting": {"300 K": [0.017, 0.17, 1.6, 11], "600 K": [0.008, 0.08, 0.79, 6.6], "900 K": [0.0053, 0.053, 0.53, 4.7]}, "second": {"300 K": [0.0052, 0.052, 0.5, 3.7], "600 K": [0.0029, 0.029, 0.28, 2.6], "900 K": [0.0023, 0.023, 0.23, 2.2]}, "third": {"300 K": [0.0028, 0.028, 0.28, 2.3], "600 K": [0.0019, 0.019, 0.19, 1.6], "900 K": [0.0014, 0.014, 0.14, 1.2]}}, "fermi_level_below_the_valence_band_top_eV": {"300 K": [-0.14, -0.09, -0.02, 0.05], "600 K": [-0.37, -0.25, -0.13, 0.0], "900 K": [-0.6, -0.42, -0.24, -0.06]}, "conductivity_mass_in_electron_masses": {"300 K": [3.3, 3.3, 3.5, 5.0], "600 K": [6.6, 6.6, 6.7, 7.8], "900 K": [9.4, 9.4, 9.4, 10]}, "seebeck_mass_in_electron_masses": {"300 K": [4.3, 4.3, 4.3, 4.4], "600 K": [4.5, 4.5, 4.5, 4.4], "900 K": [4.3, 4.3, 4.3, 4.2]}, "highest_power_factor_over_relaxation_time_1e10_W_per_m_K2_s": {"300 K": 9.3, "600 K": 13, "900 K": 15}, "doping_at_that_power_factor_per_cm3": {"300 K": 4e+20, "600 K": 1e+21, "900 K": 1e+21}, "seebeck_coefficient_at_that_power_factor_microvolt_per_K": {"300 K": 176, "600 K": 191, "900 K": 232}, "gap_of_these_bands_eV": 5.19}, "structure": {"cell": {"a": 6.335, "b": 6.447, "c": 7.539, "alpha": 73.19, "beta": 89.79, "gamma": 82.39}, "sites": [["Y", "2i", 0.2633, 0.4634, 0.3838], ["Y", "2i", 0.2643, 0.4576, 0.8904], ["Y", "2i", 0.4555, 0.9927, 0.75], ["Ta", "1a", 0, 0, 0], ["Ta", "1b", 0, 0, 0.5], ["O", "2i", 0.0751, 0.6689, 0.1045], ["O", "2i", 0.079, 0.6768, 0.5542], ["O", "2i", 0.0863, 0.9599, 0.7607], ["O", "2i", 0.2906, 0.068, 0.0174], ["O", "2i", 0.2911, 0.0704, 0.4492], ["O", "2i", 0.443, 0.3474, 0.6647], ["O", "2i", 0.4602, 0.3612, 0.1595]], "relaxed_in": "r²SCAN", "starting_structure": "a guess, made by putting other elements into another crystal's structure, and relaxing or resizing it with learned potentials"}, "ground_state": {"method": "r²SCAN", "program": "dft", "energy_above_hull_meV_per_atom": 0, "magnetic_order": "none"}, "notes_on_the_results": {"notes": ["The bands are r²SCAN's, corrected by a fit to HSE06's own levels at 40 k-points. Near the edges the fit misses a point that is left out of it by about 2 meV, on average.", "The bands have a gap of 5.19 eV, against a gap of 4.09 eV in r²SCAN with spin–orbit coupling.", "Within 0.3 eV of their top, the valence bands have maxima at Γ (one valley), at a point near k = (0.45, 0.22, −0.15) (2 valleys, 0.03 eV lower), at a point near k = (0.42, 0.08, −0.13) (2 valleys, 0.12 eV lower), at Γ (one valley, 0.22 eV lower) and further off at other points. Here k is in the reciprocal axes of the conventional cell. Valleys with a barrier of under 15 meV between them count as one.", "The highest power factor is sought among the dopings of 10¹⁷ to 10²¹ per cm³ that give the coefficient the carriers' own sign, and leave the Fermi level within 0.5 eV of the gap. At 600 and 900 K it is still rising at one of those limits."]}, "run_times": {"this_property": ["r²SCAN+SOC single point with band energies, 5 runs (22 atoms, 36 k-points): from 16 s (bands at 10 k-points) to 58 s (bands at 86 k-points) on 16 vCPUs (AMD EPYC), summing to 3.7 min.", "Gaussian-process model of a hybrid's correction to the bands, 3 runs: 2 to 4 s each on 4 vCPUs (Intel Xeon), summing to 8 s.", "HSE06+SOC single point with band energies, 4 runs (22 atoms, 18 k-points, light settings): from 56 s (bands at 6 k-points) to 77 s (bands at 9 k-points) on 32 vCPUs, summing to 4.5 min.", "BoltzTraP2, band interpolation and Boltzmann transport (22 atoms, 19 bands, 290 irreducible k-points): 5 s on 4 vCPUs (Intel Xeon).", "BoltzTraP2, band interpolation and search for valleys (22 atoms, 19 bands, 290 irreducible k-points): 2 s on 4 vCPUs (Intel Xeon).", "Together these used 3.4 vCPU-hours."]}}